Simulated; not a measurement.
{"material": "amorphous Hf₅₆Si₂₉Sc₁₅ oxide", "nominal_atomic_percent": {"Hf": 19.15, "O": 65.81, "Sc": 5.13, "Si": 9.91}, "how_its_cells_were_made": "The learned potential PET-MAD-S 1.6 cooled 6 melts of about 100 atoms (starting temperature 4300 to 4400 K) at 94 to 98 K/ps, with its pressure corrected to DFT's, to 45% of their starting temperature, and then to 300 K in a few ps. VASP, in r²SCAN+rVV10 without spin, then relaxed each glass's atoms and volume at 0 K. Springs kept the hot anions from pairing. So fast a quench leaves more disorder than a real glass has, and the composition may really crystallise or unmix.", "cell": "Number 6 of 6. One cell's values scatter about the glass's.", "atoms_in_the_cell": {"Hf": 19, "O": 64, "Sc": 4, "Si": 10}, "structure": {"method": "A learned potential's quench, last relaxed in r²SCAN+rVV10 by our DFT code.", "cubic_cell_side_angstrom": 10.673, "positions_angstrom": {"Hf": [[0.17, 10.38, 0.98], [8.38, 5.96, 9.27], [9.61, 1.92, 3.27], [2.08, 3.0, 1.6], [2.09, 0.23, 3.83], [9.55, 7.38, 6.61], [7.32, 4.4, 4.8], [0.4, 0.02, 8.25], [6.32, 0.05, 5.43], [8.14, 7.95, 1.34], [5.28, 5.73, 10.51], [10.52, 3.75, 7.23], [2.39, 6.21, 7.05], [2.36, 3.36, 4.76], [8.47, 9.33, 9.21], [8.16, 4.59, 1.65], [5.14, 4.89, 7.23], [10.17, 2.65, 10.31], [4.32, 5.7, 3.43]], "O": [[3.47, 4.32, 6.18], [1.05, 7.07, 3.19], [0.07, 0.23, 4.25], [7.77, 9.53, 0.37], [7.13, 1.15, 7.1], [7.14, 5.7, 3.14], [4.3, 10.21, 9.7], [0.85, 7.16, 5.93], [4.31, 5.95, 1.49], [5.08, 10.25, 3.83], [8.84, 3.1, 5.83], [3.03, 8.16, 0.15], [8.87, 2.86, 8.33], [8.03, 3.28, 3.28], [0.71, 2.27, 8.51], [2.18, 9.08, 4.63], [2.58, 1.47, 5.64], [8.4, 6.11, 5.41], [9.82, 3.2, 1.63], [10.08, 8.96, 7.88], [1.79, 7.25, 8.62], [4.98, 7.62, 3.57], [9.3, 8.83, 5.24], [9.99, 0.51, 6.65], [5.32, 7.72, 9.85], [0.88, 9.34, 10.0], [2.62, 4.43, 3.05], [8.26, 0.5, 4.63], [6.48, 5.68, 8.62], [6.43, 8.71, 5.88], [3.49, 1.9, 3.27], [1.26, 3.86, 10.67], [6.24, 4.03, 0.73], [1.57, 4.61, 7.92], [7.96, 7.59, 7.9], [10.08, 8.57, 1.84], [6.67, 3.66, 6.79], [9.5, 6.16, 1.97], [8.98, 4.39, 10.36], [5.75, 1.79, 1.96], [1.8, 10.23, 2.08], [9.7, 0.45, 9.78], [9.13, 7.6, 10.13], [3.8, 2.84, 0.48], [6.69, 9.7, 8.49], [2.93, 6.49, 4.86], [7.1, 8.68, 2.96], [1.0, 1.51, 0.57], [2.2, 10.44, 7.55], [5.77, 5.7, 5.36], [3.69, 1.94, 8.09], [6.11, 1.93, 9.96], [4.67, 0.08, 6.69], [0.67, 3.95, 5.45], [5.04, 9.2, 1.37], [1.06, 2.24, 3.3], [4.29, 6.78, 7.31], [9.74, 5.56, 7.75], [9.36, 0.64, 1.91], [7.24, 6.28, 0.49], [0.93, 6.88, 0.49], [5.22, 3.89, 3.57], [4.14, 4.71, 9.09], [5.87, 1.87, 4.72]], "Sc": [[5.5, 0.66, 8.64], [5.95, 7.98, 7.76], [2.6, 3.36, 9.16], [6.93, 7.3, 4.55]], "Si": [[5.46, 2.59, 0.57], [0.15, 7.1, 1.87], [5.46, 9.01, 2.89], [7.88, 2.56, 7.08], [4.43, 8.91, 10.58], [3.25, 0.83, 6.98], [1.64, 7.89, 10.08], [9.57, 10.43, 5.27], [5.11, 2.26, 3.37], [1.74, 7.55, 4.56]]}}, "density": {"method": "The volume that VASP's r²SCAN+rVV10 gave after the learned potential's quench.", "known_error": "It was 4% from the measured density (root mean square) in 45 oxide glasses and dense films.", "g_per_cm3": 6.66}, "thermal_conductivity": {"method": "Calculated by the harmonic theory of Allen and Feldman, in r²SCAN+rVV10 without spin, by our plane-wave PAW DFT code. That relaxed the cell's atoms again at its volume, to 0.003 eV/Å, and found its force constants by perturbation theory, at 500 eV and Γ. They were interpolated to 4×4×4 wavevectors, with the long-ranged forces of the Born charges. A mode's diffusivity sums its couplings to the others by the heat flux, and we gave that sum's delta function a Gaussian's standard deviation of 1.3 meV, which is four spacings of the lower half of the modes. The modes have Bose–Einstein statistics, and the structure is frozen at every temperature. Anharmonicity, the long free paths of sound waves, any electrons' heat and a film's interfaces are left out.", "known_error": "It usually reads low, and it failed its check on films. For about 55 bulk oxide glasses at room temperature, it gave a median 0.8 of the measured value, and 0.65 to 1.1 for eight in ten. About a quarter of those were measured as diffusivities, which we multiplied by our own heat capacities. For 19 oxide and nitride films the median was 0.8 too, but that range was 0.5 to 1.6, and it predicted the changes between one laboratory's films no better than assuming none. In–Zn and In–Ga–Zn oxides read 0.45 to 0.75, and no oxide of Hf or Zr could be checked. Other temperatures are nearly unchecked, and the cold values can be much lower still, as Si₃N₄'s was at 100 K.", "at_300_k_w_per_m_k": 0.738, "along_x_y_and_z_at_300_k_w_per_m_k": [0.687, 0.691, 0.837], "by_temperature_w_per_m_k": {"100 K": 0.365, "150 K": 0.504, "200 K": 0.608, "250 K": 0.683, "300 K": 0.738, "400 K": 0.809, "500 K": 0.851, "600 K": 0.877}}, "dielectric_response": {"method": "Perturbation theory in r²SCAN+rVV10 by our DFT code, on a shifted 2×2×2 mesh, with the ions' part from the harmonic modes at Γ. One soft mode can dominate that part in a cell.", "known_error": "These weren't themselves checked against measurements. In 356 oxide cells both constants were a median 2% above those of a method in VASP, whose static constant erred by about 25% against measured oxides. That one was 1.6 to 1.8 times too high for five of nine films with much La or Zr, and only 0.4 to 0.6 of the four highest measured constants, those of Nb₂O₅, SrTa₂O₆, LaLuO₃ and a bismuth borate.", "electronic_dielectric_constant": 3.67, "static_dielectric_constant": 13.6, "mean_born_charges_e": {"Hf": 4.83, "O": -2.22, "Sc": 3.73, "Si": 3.56}}, "run_times": ["r²SCAN+rVV10 relaxation, perturbation theory with a field and Allen–Feldman sums in our DFT code (97 atoms): 422 s on 16 vCPUs (AMD EPYC)."]}